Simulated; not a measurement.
{"formula": "Sr4Al6O12S", "space_group": "I-43m", "property": "orbital make-up of the electronic states", "method": {"name": "r²SCAN, with Löwdin's projections of the states", "program": "our DFT code", "known_error": "In our tests on 61 crystals, our DFT code and VASP agreed within 0.05 eV on a centre and 1 point on a share nine times in ten, but another choice of orbitals often changes a share by 10 to 60% of itself, and typically moves a centre by 0.1 eV, or by 0.3 for an early metal's d and 0.7 for a metal's p."}, "notes": ["Our DFT code projects the states on free atoms' orbitals, made orthogonal by Löwdin's method, and our own script averages over energy, so counts and shares are approximate.", "A shell's centre is the mean energy of the middle 80% of its filled states, over all its element's atoms, and its marks are the means around their 10% and 90% points. Its count includes its share of the bonds, so a formally empty shell has one too.", "What a shell has below the lowest energy that is counted, as in the 2s bands of N, O and F, is left out, so its count can be short.", "Energies are from the valence-band top, and states are counted down to −12 eV. A shell may have gaps between its marks, so its centre is a mean and needn't be a level. Weight in a distant band can pull a mark far out, and the centre too.", "The shares of the highest filled and the lowest empty state are means over any states that are degenerate with them. Those within 0.3 eV can differ, since a flatter band nearby can outweigh that state.", "The empty d shell of Sr is projected on for the shares, and not for the counts.", "The d shell of Sr is wide enough to take in part of the neighbours' states, so its weight in the filled states can be too high.", "The remaining notes are on the crystal's structure and ground state.", "The gap in r²SCAN is typically 20 to 30% too narrow, by our tests."], "caution": "Some of these results are doubtful; see the notes after them.", "values": {"filled_shells": {"Al 3p": {"electrons_per_atom": 0.7, "centre_eV": -3.38, "lower_mark_eV": -4.6, "upper_mark_eV": -1.9}, "O 2p": {"electrons_per_atom": 5.3, "centre_eV": -2.46, "lower_mark_eV": -4.8, "upper_mark_eV": -1.2}, "S 3p": {"electrons_per_atom": 5.4, "centre_eV": -0.03, "lower_mark_eV": -0.1, "upper_mark_eV": 0.0}}, "shares_within_0.3_eV_of_the_valence_band_top_percent": {"S 3p": 80, "Sr 4d": 11, "O 2p": 3, "the rest": 5}, "shares_within_0.3_eV_of_the_conduction_band_bottom_percent": {"O 2p": 2, "Al 3p": 1, "S 3p": 1, "the rest": 96}, "shares_of_the_highest_filled_state_percent": {"S 3p": 84, "Sr 4d": 11, "O 2p": 1, "the rest": 4}, "shares_of_the_lowest_empty_state_percent": {"the rest": 100}}, "structure": {"cell": {"a": 9.273}, "sites": [["Sr", "8c", 0.1848, 0.1848, 0.1848], ["Al", "12d", 0.25, 0.5, 0], ["O", "24g", 0.1522, 0.1522, 0.4474], ["S", "2a", 0, 0, 0]], "relaxed_in": "r²SCAN", "starting_structure": "a calculated one from the Materials Project"}, "ground_state": {"method": "r²SCAN", "program": "our DFT code", "energy_above_hull_meV_per_atom": 9, "magnetic_order": "none"}, "notes_on_the_results": {"notes": ["The rest of the states lies in shells that aren't named, such as most elements' outer s, or in no orbital, as between the atoms. At the conduction-band bottom it is so large that the named shells are a poor description. Most metals' empty p shells aren't projected on, so their neighbours' counts and shares take in part of that weight."]}, "run_times": {"this_property": ["Our DFT code, r²SCAN single point with density of states, 2 runs (23 atoms, 4×4×4 k-mesh, 9×9×9 k-mesh for the density of states): 23 to 26 s each on 16 vCPUs (AMD EPYC).", "Of these, the runs added for the analysis of the shells used 6.9 vCPU-minutes.", "Of these, the runs added for the analysis of the band edges used 6.1 vCPU-minutes."]}}